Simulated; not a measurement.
{"title": "On β-PbF₂(111), one Pb atom takes 1 Me₂amd in exchange for the surface's halide", "sort": "ligand exchange", "process": "A model of a step in thermal atomic layer etching. Materials and reagents are varied systematically, so this pair needn't be a known or workable etch.", "surface": "β-PbF₂(111). The reacting atom is one of the top Pb atoms, chosen for its low coordination. It starts with 7 F as neighbours, of which no F is terminal.", "notation": "Each energy is that of its equation's right side less the left, so it's negative where energy is released. What isn't in square brackets is a gas. Me₂amd is N,N'-dimethylacetamidinate.", "series": [{"series": "On fluorides and fluorinated surfaces, a metal atom takes 1 Me₂amd in exchange for the surface's halide", "what_changes": "the surface", "here": "β-PbF₂(111)"}, {"series": "On the (111) face of a fluorite difluoride, a metal atom takes 1 Me₂amd in exchange for the surface's halide", "what_changes": "the compound", "here": "PbF₂"}, {"series": "On β-PbF₂(111), one Pb atom takes 1 of an anionic ligand in exchange for the surface's halide", "what_changes": "the ligand", "here": "Me₂amd"}, {"series": "On β-PbF₂(111), one Pb atom takes one Me₂amd after another", "what_changes": "their number", "here": 1}], "method": {"slab": "The slab was cut from the crystal, at r²SCAN+rVV10's lattice, as a stoichiometric and nonpolar one whose ending the learned potential PET-MAD chose. Both its sides were relaxed in r²SCAN+rVV10 before its lowest atoms were held. For this record DFT relaxed all but the 18 held atoms of the slab's 81 (Pb₂₇F₅₄), in a periodic cell of 12.50 by 12.50 Å at 60° (1.35 nm²) that is 27.5 Å high.", "dft": "Plane-wave PAW DFT in our DFT code, with a cutoff of 570 eV (around which the plane waves fade out), the Γ point alone, Gaussian smearing of 0.02 eV and a dipole correction. Each gas is one molecule in a box, at the same cutoff. Structures were converged on r²SCAN+rVV10's own forces, to 0.03 eV/Å unless a doubt says otherwise, by our optimiser, in which a learned potential only chooses the next point. Each energy is then a single point with a search for lower electronic states, magnetic ones included. The values in HSE06-D3(BJ), rev-vdW-DF2, RPBE and ωB97M-V are such single points on r²SCAN+rVV10's structures, and not those methods' own minima or saddles. RPBE has no dispersion term, so can put a state that dispersion binds, as it does a large adsorbed molecule, far too high.", "search": "Each changed surface was searched with the potential PET-MAD-S 1.6, learned from r²SCAN without spin, with D3(BJ) added, in 144 to 528 relaxations from random starts, short hot dynamics, ligands placed anew and hops of anions. Only forms in which every ligand is whole and bonded to the reacting atom, and no other metal atom has moved by over 1.6 Å, were counted. Those counts include a deeper search, from new starts and with more moves of anions, for the surface without its Pb atom and 2 F. The vacancy was also searched without the limit on moves, which gained 0.1 eV at most. Molecules' shapes and spins were searched with the learned potential OrbMol-v2. DFT relaxed the lowest one or few of each, and its own lowest is given. A lower form may exist.", "crystal": "The bulk crystal is PbF₂ in the space group Fm-3m, relaxed in r²SCAN+rVV10, with a 6×6×6 mesh of k-points."}, "known_errors": ["This sort missed our check against the temperatures at which chlorosilanes and TiCl₄ begin to etch fluoride powders, which tests only an order. Over 17 cases, the energy of an atom's whole removal from one flat face in r²SCAN+rVV10 put 28 of 38 like pairs (74%) in the measured order, where the mark was 75% and chance gives 50%. Those cases rest on seven slabs, and no other ligand or sort of surface was tested.", "A search with twice the effort and another seed led DFT to a form of one of the changed surfaces over 0.1 eV lower in 11 of 46 repeated cases (by up to 1.33 eV). Those repeats were made without any deeper search. On halides, slabs with 1.5 to 2.1 times the atoms changed 12 cases' energies by 0.076 eV on average (2.1% of their mean size), and by at most 0.22. VASP, on the same structures and where it found the same total moments, changed 26 cases' energies by 0.035 eV on average (1.3% of their mean size), and by at most 0.18. A finer k-mesh changed 24 cases' energies by 0.007 eV on average (0.2% of their mean size), and by at most 0.08.", "With two or more ligands on the atom, one search alone can miss a far lower form. ", "Molecules and crystals passed our check of the changes between like cases, against measured or tabulated enthalpies, which include the vibrations that these energies lack. r²SCAN+rVV10's mean errors, with their shares of the enthalpies' mean size, were 0.17 eV (5%) for 19 sublimations of halides, 0.10 eV (9%) for 13 gaseous dimers and adducts, 0.31 eV (33%) for 9 gas reactions that each exchange two to four F for Cl (half of it from InF₃ alone) and 0.33 eV (35%) for 4 reactions that form gaseous acetylacetonates. In the first two groups its values mostly lie above the enthalpies. On r²SCAN+rVV10's structures the four shares were 4, 8, 50 and 52% in HSE06-D3(BJ); 11, 10, 39 and 46% in rev-vdW-DF2; 43, 42, 41 and 53% in RPBE; 4, 5, 35 and 24% in ωB97M-V.", "Energies are electronic ones, extrapolated to no smearing, with no zero-point, thermal or entropy terms and no spin–orbit coupling. They hold for this slab and coverage, and the slab's size wasn't varied for this case.", "These are differences between minima. No barrier was calculated, nor any decomposition of the ligands, and each gas is the one written molecule, though some would condense or form larger ones."], "doubts": ["Some of these results are doubtful; see the notes after them."], "values": [{"quantity": "energy to take up the last ligand from its acid", "definition": "[the starting surface] + H(Me₂amd) → [the surface with 1 Me₂amd on its Pb atom and 1 F fewer] + HF", "eV": {"r²SCAN+rVV10": 0.69, "HSE06-D3(BJ)": 0.88, "rev-vdW-DF2": 1.24, "RPBE": 2.46, "ωB97M-V": 0.74}, "agreement": "The 4 methods with dispersion agree on the sign, and span 0.55 eV, or 80% of r²SCAN+rVV10's value. RPBE, without dispersion, has the same sign as r²SCAN+rVV10."}, {"quantity": "energy for the atom to leave with its ligands", "definition": "[the surface with 1 Me₂amd on its Pb atom and 1 F fewer] → [the surface without its Pb atom and 2 F] + PbF(Me₂amd)", "eV": {"r²SCAN+rVV10": 2.21, "HSE06-D3(BJ)": 2.35, "rev-vdW-DF2": 2.18, "RPBE": 0.77, "ωB97M-V": 2.25}, "agreement": "The 4 methods with dispersion agree on the sign, and span 0.17 eV, or 8% of r²SCAN+rVV10's value. RPBE, without dispersion, has the same sign as r²SCAN+rVV10."}, {"quantity": "energy for the atom to leave as its plain halide", "definition": "[the starting surface] → [the surface without its Pb atom and 2 F] + PbF₂", "eV": {"r²SCAN+rVV10": 2.88, "HSE06-D3(BJ)": 3.24, "rev-vdW-DF2": 3.33, "RPBE": 2.96, "ωB97M-V": 2.92}, "agreement": "The 4 methods with dispersion agree on the sign, and span 0.45 eV, or 16% of r²SCAN+rVV10's value. RPBE, without dispersion, has the same sign as r²SCAN+rVV10."}, {"quantity": "energy of the whole removal from this site", "definition": "[the starting surface] + H(Me₂amd) → [the surface without its Pb atom and 2 F] + PbF(Me₂amd) + HF", "eV": {"r²SCAN+rVV10": 2.9, "HSE06-D3(BJ)": 3.22, "rev-vdW-DF2": 3.42, "RPBE": 3.23, "ωB97M-V": 2.99}, "agreement": "The 4 methods with dispersion agree on the sign, and span 0.52 eV, or 18% of r²SCAN+rVV10's value. RPBE, without dispersion, has the same sign as r²SCAN+rVV10."}, {"quantity": "energy of the whole removal from the bulk crystal", "definition": "[one Pb atom's share of the bulk crystal] + H(Me₂amd) → PbF(Me₂amd) + HF", "eV": {"r²SCAN+rVV10": 2.64, "HSE06-D3(BJ)": 2.48, "rev-vdW-DF2": 2.39, "RPBE": 1.7, "ωB97M-V": 2.62}, "agreement": "The 4 methods with dispersion agree on the sign, and span 0.25 eV, or 9% of r²SCAN+rVV10's value. RPBE, without dispersion, has the same sign as r²SCAN+rVV10."}], "notes": ["With 1 Me₂amd, 1 of the surface's own F has gone to a new site, and that state's energy includes this, on which the methods can differ much."], "states": {"about": "All of these are r²SCAN+rVV10's, unless a key names another method. An atom's number is its place in the cell, and a bonded neighbour is any atom within about 1.3 times the sum of the covalent radii. A slab's gap and edges are those of the whole thin slab at its k-points, surface states and underside included, so they aren't the material's own. Where a molecule has no bound empty level, its LUMO is a state of its box. The dipole is the whole cell's, and is positive where its positive end is on top. Numbers differ from state to state. Positions are those of the reacting atom, its ligands and their bonded neighbours, or of the atoms around a vacancy, with the vacuum along +z.", "each": [{"state": "the starting surface", "formula": "Pb₂₇F₅₄", "bonded_neighbours_Å": {"Pb26": "F46 2.46, F64 2.48, F66 2.49, F72 2.50, F51 2.57, F37 2.57, F59 2.57"}, "bonds_that_tie_it_to_the_surface_Å": {"Pb26": [2.46, 2.48, 2.49, 2.5, 2.57, 2.57, 2.57]}, "bader_charges_e": {"Pb26": 1.61}, "gap_eV": {"r²SCAN+rVV10": 4.77, "HSE06-D3(BJ)": 5.63}, "band_edges_from_the_vacuum_eV": {"r²SCAN+rVV10": {"highest_filled": -6.68, "lowest_empty": -1.91}, "HSE06-D3(BJ)": {"highest_filled": -7.22, "lowest_empty": -1.59}}, "dipole_e_Å": 0.02, "positions_Å": "Pb26 4.16 7.22 13.39; F37 2.08 8.42 12.50; F46 4.16 7.21 10.93; F51 6.25 8.42 12.49; F59 4.17 4.81 12.49; F64 4.16 9.62 14.04; F66 2.08 6.01 14.03; F72 6.25 6.01 14.04"}, {"state": "the surface with 1 Me₂amd on its Pb atom and 1 F fewer", "formula": "Pb₂₇C₄H₉N₂F₅₃", "other_starts_relaxed_by_dft_lie_higher_by_eV": [0.15, 0.25, 0.25], "bonded_neighbours_Å": {"Pb26": "F65 2.38, F63 2.38, F50 2.47, F45 2.50, F71 2.62, F58 2.63, N81 2.64"}, "bonds_that_tie_it_to_the_surface_Å": {"Pb26": [2.38, 2.38, 2.47, 2.5, 2.62, 2.63]}, "ligands'_bonds_to_metal_atoms_Å": ["Me₂amd: N81–Pb26 2.64, N85–Pb24 2.51"], "rise_from_its_starting_place_Å": -0.17, "bader_charges_e": {"Pb26": 1.55, "N81": -1.26, "N85": -1.27, "sum over the ligands": -0.69}, "gap_eV": {"r²SCAN+rVV10": 3.35, "HSE06-D3(BJ)": 4.05}, "band_edges_from_the_vacuum_eV": {"r²SCAN+rVV10": {"highest_filled": -4.77, "lowest_empty": -1.42}, "HSE06-D3(BJ)": {"highest_filled": -5.24, "lowest_empty": -1.19}}, "dipole_e_Å": 0.62, "positions_Å": "Pb24 2.25 10.83 13.40; Pb26 4.21 7.25 13.22; F45 4.32 7.13 10.73; F50 6.27 8.43 12.55; F58 4.20 4.71 12.52; F63 3.63 9.30 12.18; F65 2.09 6.72 12.30; F71 6.33 5.99 14.10; N81 2.86 8.37 15.19; C82 2.35 7.21 15.90; C83 3.43 9.33 15.91; C84 3.54 9.19 17.41; N85 3.88 10.41 15.27; C86 4.39 11.53 16.04; H87 2.00 6.48 15.16; H88 1.50 7.44 16.55; H89 3.10 6.70 16.51; H90 4.10 10.00 17.87; H91 2.54 9.16 17.86; H92 4.03 8.25 17.66; H93 5.31 11.29 16.59; H94 3.67 11.93 16.76; H95 4.64 12.35 15.36"}, {"state": "H(Me₂amd)", "formula": "C₄H₁₀N₂", "other_starts_relaxed_by_dft_lie_higher_by_eV": [0.05], "bonded_neighbours_Å": {"H1": "N2 1.00"}, "bader_charges_e": {"H1": 0.39, "N6": -1.24}}, {"state": "HF", "formula": "HF", "bonded_neighbours_Å": {"H1": "F2 0.92"}, "bader_charges_e": {"H1": 0.72, "F2": -0.72}}, {"state": "the surface without its Pb atom and 2 F", "formula": "Pb₂₆F₅₂", "other_starts_relaxed_by_dft_lie_higher_by_eV": [0.0, 0.25, 0.3, 0.65], "bonded_neighbours_Å": {"F50": "Pb20 2.33, Pb26 2.54, Pb12 2.54", "F45": "Pb12 2.37, Pb16 2.39, Pb5 2.52", "F58": "Pb25 2.28, Pb16 2.54, Pb19 2.54", "F63": "Pb26 2.42, Pb24 2.44", "Pb12": "F45 2.37, F35 2.44, F46 2.49, F50 2.54, F53 2.55, F48 2.58", "Pb26": "F53 2.32, F63 2.42, F42 2.43, F28 2.47, F50 2.54", "Pb16": "F45 2.39, F47 2.47, F58 2.54, F33 2.54, F48 2.55, F57 2.61", "Pb19": "F60 2.29, F57 2.37, F69 2.42, F62 2.50, F67 2.51, F58 2.54"}, "gap_eV": {"r²SCAN+rVV10": 4.49, "HSE06-D3(BJ)": 5.12}, "dipole_e_Å": 0.52, "positions_Å": "Pb12 6.17 8.35 10.04; Pb16 4.12 4.87 10.03; Pb19 6.11 3.58 13.36; Pb26 6.07 10.81 13.14; F45 4.17 7.19 10.60; F50 6.45 8.37 12.56; F58 3.92 4.55 12.54; F63 3.94 10.31 12.09"}, {"state": "PbF(Me₂amd)", "formula": "PbC₄H₉N₂F", "bonded_neighbours_Å": {"Pb1": "F2 2.07, N7 2.32, N3 2.33, C5 2.74"}, "bader_charges_e": {"Pb1": 1.25, "F2": -0.74, "N3": -1.3, "N7": -1.29}, "homo_lumo_gap_eV": {"r²SCAN+rVV10": 3.62, "HSE06-D3(BJ)": 4.25}, "positions_Å": "Pb1 10.45 6.81 7.67; F2 10.61 8.81 7.16; N3 8.16 7.04 7.96; C4 6.96 7.20 7.18; C5 8.29 7.53 9.19; C6 7.18 8.22 9.92; N7 9.50 7.39 9.71; C8 9.87 7.99 10.97; H9 7.11 6.74 6.20; H10 6.09 6.70 7.63; H11 6.69 8.25 7.01; H12 7.18 7.93 10.98; H13 7.34 9.30 9.88; H14 6.21 8.00 9.49; H15 9.27 7.61 11.80; H16 10.91 7.75 11.18; H17 9.78 9.08 10.96"}, {"state": "PbF₂", "formula": "PbF₂", "bonded_neighbours_Å": {"Pb1": "F2 2.04, F3 2.04"}, "bader_charges_e": {"Pb1": 1.42, "F3": -0.71}}]}, "notes_on_the_results": {"doubts": ["With a first anionic ligand this site rebuilds locally, which in three cases gained only 0.1 to 0.2 eV in r²SCAN+rVV10. The other methods probably differ mostly over that, and not over the exchange. The vacancy rebuilds likewise.", "Against the bulk crystal the vacancy costs 0.27 eV in r²SCAN+rVV10 but 0.74 in HSE06-D3(BJ), so its form may be peculiar to the former."]}, "run_times": ["r²SCAN+rVV10 relaxation in our DFT code, with the learned potential PET-MAD choosing the steps, 14 runs (78 to 95 atoms): 27 to 117 s each on 16 vCPUs (AMD EPYC, Intel Xeon).", "r²SCAN+rVV10 single point in our DFT code, with a search for lower electronic states, 14 runs (78 to 95 atoms): 44 to 276 s each on 16 vCPUs (AMD EPYC, Intel Xeon, Intel Xeon Platinum 8488C).", "search for low forms with the learned potential PET-MAD and D3(BJ), 5 runs (78 to 95 atoms): 880 to 4,477 s each on 16 vCPUs (AMD EPYC, Intel Xeon).", "search for low forms with the learned potential PET-MAD and D3(BJ) (81 atoms): 1,565 s on 32 vCPUs (AMD EPYC).", "rev-vdW-DF2 single point in our DFT code, with a search for lower electronic states, 4 runs (78 to 95 atoms): 28 to 63 s each on 16 vCPUs (AMD EPYC, Intel Xeon, Intel Xeon 6975P-C).", "RPBE single point in our DFT code, with a search for lower electronic states, 4 runs (78 to 95 atoms): 20 to 96 s each on 16 vCPUs (AMD EPYC, Intel Xeon).", "HSE06-D3(BJ) single point in our DFT code, with a search for lower electronic states (81 atoms): 15 s on one H200.", "ωB97M-V single point in our DFT code, with a search for lower electronic states (81 atoms): 24 s on one H200.", "HSE06-D3(BJ) single point in our DFT code, with a search for lower electronic states (95 atoms): 15 s on one H100.", "ωB97M-V single point in our DFT code, with a search for lower electronic states (95 atoms): 33 s on one H100.", "search for a molecule's low forms with the learned potential OrbMol-v2, 4 runs (2 to 17 atoms): 13 to 111 s each on 8 vCPUs (AMD EPYC).", "r²SCAN+rVV10 relaxation of a molecule in our DFT code, with the learned potential OrbMol-v2 choosing the steps, 5 runs (2 to 17 atoms): 12 to 53 s each on 16 vCPUs (AMD EPYC).", "r²SCAN+rVV10 single point of a molecule in our DFT code, with a search for lower electronic states, 5 runs (2 to 17 atoms): 32 to 164 s each on 8 vCPUs (AMD EPYC, Intel Xeon).", "rev-vdW-DF2 single point of a molecule in our DFT code, with a search for lower electronic states, 4 runs (2 to 17 atoms): 18 to 47 s each on 8 vCPUs (AMD EPYC).", "RPBE single point of a molecule in our DFT code, with a search for lower electronic states, 4 runs (2 to 17 atoms): 9 to 30 s each on 8 vCPUs (AMD EPYC).", "HSE06-D3(BJ) single point of a molecule in our DFT code, with a search for lower electronic states (16 atoms): 27 s on 16 vCPUs (AMD EPYC).", "ωB97M-V single point of a molecule in our DFT code, with a search for lower electronic states (16 atoms): 129 s on 16 vCPUs (AMD EPYC).", "HSE06-D3(BJ) single point of a molecule in our DFT code, with a search for lower electronic states, 2 runs (2 to 3 atoms): 19 to 27 s each on 8 vCPUs (AMD EPYC).", "ωB97M-V single point of a molecule in our DFT code, with a search for lower electronic states, 2 runs (2 to 3 atoms): 59 to 66 s each on 8 vCPUs (AMD EPYC).", "HSE06-D3(BJ) single point in our DFT code, with a search for lower electronic states, 2 runs (78 atoms): 215 to 240 s each on 16 vCPUs (AMD EPYC, Intel Xeon).", "ωB97M-V single point in our DFT code, with a search for lower electronic states, 2 runs (78 atoms): 527 to 696 s each on 16 vCPUs (AMD EPYC).", "HSE06-D3(BJ) single point of a molecule in our DFT code, with a search for lower electronic states (17 atoms): 12 s on one H100.", "ωB97M-V single point of a molecule in our DFT code, with a search for lower electronic states (17 atoms): 19 s on one H100.", "r²SCAN+rVV10 single point of the bulk crystal in our DFT code, with a search for lower electronic states (3 atoms): 4 s on 16 vCPUs (AMD EPYC).", "rev-vdW-DF2 single point of the bulk crystal in our DFT code, with a search for lower electronic states (3 atoms): 3 s on 16 vCPUs (AMD EPYC).", "RPBE single point of the bulk crystal in our DFT code, with a search for lower electronic states (3 atoms): 3 s on 16 vCPUs (AMD EPYC).", "HSE06-D3(BJ) single point of the bulk crystal in our DFT code, with a search for lower electronic states (3 atoms): 36 s on 16 vCPUs (AMD EPYC).", "ωB97M-V single point of the bulk crystal in our DFT code, with a search for lower electronic states (3 atoms): 15 s on one H200."]}